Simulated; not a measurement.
{"formula": "Y2Pd3Zn", "space_group": "P6_3/mmc", "property": "optical response and colour of a metal", "method": {"name": "r²SCAN", "program": "dft", "known_error": "In our tests on 21 metals, its reflectance near 633 nm missed the measured one by 4 percentage points in the median, but by 19 to 28 in copper, TiN and AuAl₂, and in an earlier test by 38 in VN."}, "notes": ["The spectrum is that of independent particles, without local fields or spin–orbit coupling. The free electrons' damping isn't calculated, but taken as 0.1 eV. The transitions between bands are smeared by 0.1 eV, and their lifetimes, which would smooth peaks and dips, are left out.", "A reflectance is a flat surface's at normal incidence, and the colour is that of its mirror reflection in daylight. They and ε are means over polarisations. The film is free-standing and has that mean ε, and the sunlight is AM1.5G. The sphere is far smaller than the wavelength, and a value for a range is a mean over photon energy.", "The lowest plasmon is taken as the first energy at which ε₁ rises through zero with an ε₂ under 2, or under 5 if that zero is sharp. The strongest peak of energy loss can lie far higher. Over 8 eV ε₁ often grazes zero, so the plasmon can be many eV wide, and another zero could have counted. Its energy hasn't been tested against measurement."], "values": {"unscreened_plasma_energy_of_free_electrons_eV": 3.97, "least_unscreened_plasma_energy_over_polarisations_eV": 3.21, "polarisation_of_plasmon_and_onset": "along c", "lowest_plasmon_eV": 10.36, "interband_onset_eV": null, "reflectance_percent": {"450 nm": 52, "550 nm": 55, "633 nm": 58, "650 nm": 58}, "permittivity_at_633_nm": {"ε1": -4.2, "ε2": 20}, "interband_ε2": {"0.5 eV": 46, "0.75 eV": 40, "1 eV": 38, "1.25 eV": 26, "1.5 eV": 25, "2 eV": 19, "3 eV": 12, "5 eV": 6.1}, "plasmonic_quality_−ε1/ε2_at_633_nm": 0.21, "colour_CIELAB": {"L*": 79, "a*": 0, "b*": 3, "C*": 3}, "sunlight_absorbed_by_an_opaque_piece_percent": 40, "daylight_through_a_10_nm_film_percent": 25, "width_of_hyperbolic_range_eV": 0.0, "absorption_of_a_small_sphere_in_water_um2_per_um3": {"400 to 700 nm": 17, "700 to 1350 nm": 5.3}, "mean_interband_ε2_from_800_to_2500_nm": 34}, "structure": {"cell": {"a": 5.574, "c": 8.275}, "sites": [["Y", "4f", "1/3", "2/3", 0.0557], ["Pd", "6h", 0.8324, 0.6648, 0.25], ["Zn", "2a", 0, 0, 0]], "relaxed_in": "r²SCAN", "starting_structure": "a calculated one from the Alexandria database"}, "ground_state": {"method": "r²SCAN", "program": "dft", "energy_above_hull_meV_per_atom": 54, "magnetic_order": "none"}, "notes_on_the_results": {"notes": ["The free electrons' plasma energy is 3.97 eV (3.2 across c and 5.2 along c). The plasmon is given for light polarised along c, where the crystal conducts best. That polarisation's ε₁ first rises through zero at 2.15 eV, but with an ε₂ of 16 that is too damped to count as a plasmon. The lowest zero that is sharp, or has little loss, is the plasmon at 10.36 eV.", "Up to 8 eV, the mean ε₂ of the transitions between bands has a local peak of 4.1 at 7.6 eV. For light polarised along c, the ε₂ of the transitions between bands is already over 1 at 0.3 eV, the lowest energy that is looked at, so no onset is given. A clear window, in which it stays under 1 just above the plasmon, is looked for only where the plasmon lies under 5 eV.", "At 633 nm, depending on the polarisation, it reflects 60% across c and 52% along c, a contrast of 9 points by the unrounded values.", "The absorption of a small sphere of it in water has no strong, clear peak between 0.5 and 5 eV, but rises to 78 μm² per μm³ by 5 eV. The sphere's plasmon needs ε₁ near −3.5 and a small ε₂.", "From 2.65 eV to 3.01 eV, ε₁ is negative for one polarisation and positive for another, and that is the widest of several such stretches. But to count as hyperbolic it has to be larger in size than ε₂ in both, and no such range is 0.05 eV wide. Within that stretch it comes nearest at 2.84 eV, where ε is −5.6 + 12i across c and 2.7 + 14i along c."]}, "run_times": {"this_property": ["r²SCAN single point with independent-particle optics (12 atoms, 384 k-points, 207 bands, k·p interpolation between the k-points): 2.3 min on 4 vCPUs (AMD EPYC)."]}}